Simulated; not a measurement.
{"formula": "ScNbGe", "space_group": "I4/mmm", "property": "orbital make-up of the electronic states", "method": {"name": "r²SCAN, with Löwdin's projections of the states", "program": "our DFT code", "known_error": "In our tests on 61 crystals, our DFT code and VASP agreed within 0.05 eV on a centre and 1 point on a share nine times in ten, but another choice of orbitals often changes a share by 10 to 60% of itself, and typically moves a centre by 0.1 eV, or by 0.3 for an early metal's d and 0.7 for a metal's p."}, "notes": ["Our DFT code projects the states on free atoms' orbitals, made orthogonal by Löwdin's method, and our own script averages over energy, so counts and shares are approximate.", "A shell's centre is the mean energy of the middle 80% of its filled states, over all its element's atoms, and its marks are the means around their 10% and 90% points. Its count includes its share of the bonds, so a formally empty shell has one too.", "Energies are from the Fermi level, and states are counted down to −17 eV. A shell may have gaps between its marks, so its centre is a mean and needn't be a level. Weight in a distant band can pull a mark far out, and the centre too.", "Densities of states are of both spins, and are converged to about 5%, except beside narrow peaks and in dips. Those at the Fermi level are averaged over about 0.1 eV, so beside a steep edge they take in its tail.", "The rest of the states lies in shells that aren't named, such as most elements' outer s, or in no orbital, as between the atoms. Most metals' empty p shells aren't projected on, so their neighbours' counts and shares take in part of that weight.", "The d shell of Sc is wide enough to take in part of the neighbours' states, so its weight in the filled states and at the Fermi level can be too high."], "caution": "The crystal's structure or ground state is in some doubt; see the notes after the results.", "structure": {"cell": {"a": 3.886, "c": 14.991}, "sites": [["Sc", "4e", 0, 0, 0.1755], ["Nb", "4c", 0, 0.5, 0], ["Ge", "4e", 0, 0, 0.3653]], "relaxed_in": "r²SCAN", "starting_structure": "a calculated one from the Alexandria database"}, "values": {"filled_shells": {"Sc 3d": {"electrons_per_atom": 1.8, "centre_eV": -1.62, "lower_mark_eV": -5.3, "upper_mark_eV": -0.2}, "Nb 4d": {"electrons_per_atom": 4.3, "centre_eV": -2.06, "lower_mark_eV": -4.7, "upper_mark_eV": -0.5}, "Ge 4s": {"electrons_per_atom": 1.4, "centre_eV": -8.9, "lower_mark_eV": -9.6, "upper_mark_eV": -6.4}, "Ge 4p": {"electrons_per_atom": 3.2, "centre_eV": -2.71, "lower_mark_eV": -4.3, "upper_mark_eV": -1.1}}, "states_at_the_fermi_level_per_eV_per_atom": 0.74, "mean_states_per_eV_per_atom_in_ranges_from_the_fermi_level": {"−1.5 to 0 eV": 0.66, "−0.3 to 0 eV": 0.82, "0 to 0.3 eV": 0.63, "0 to 1.5 eV": 0.52}, "shares_at_the_fermi_level_percent": {"Nb 4d": 40, "Sc 3d": 38, "Ge 4p": 12, "the rest": 9}, "states_at_the_fermi_level_per_eV_per_atom_of_its_element": {"Sc 3d": 0.84, "Nb 4d": 0.88, "Ge 4s": 0.01, "Ge 4p": 0.27}}, "ground_state": {"method": "r²SCAN", "program": "our DFT code", "energy_above_hull_meV_per_atom": 20, "magnetic_order": "antiferromagnetic"}, "notes_on_the_results": {"notes": ["Within 1.5 eV of the Fermi level the density of states, per eV and atom and averaged over about 0.1 eV, is highest (1.04) at the lower end of that range. Within 1.5 eV of the Fermi level it is lowest (0.31) at +0.85 eV.", "The remaining notes are on the crystal's structure and ground state.", "The crystal lies 20 meV per atom above another structure of this formula, one from OQMD in space group P4/nmm.", "DFT often gives a metal weak moments that the real one lacks, so this one's may not be real."]}, "run_times": {"this_property": ["Our DFT code, r²SCAN single point with density of states (12 atoms, 243 k-points, 1,445-point k-mesh for the density of states, spin-polarised): 30 s on 16 vCPUs (AMD EPYC)."]}}